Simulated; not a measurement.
{"formula": "Sr2ScSbO6", "space_group": "P2_1/c", "property": "point defect", "of": {"defect": "Zr on Sc's site"}, "method": {"name": "r²SCAN supercell at one k-point, searched from several starting structures in PBEsol, corrected for its size, and set against HSE06's band edges", "program": "VASP 6.6.1, with our DFT code for the band edges and the permittivity, and pydefect 0.10.1 for the correction"}, "notes": ["Charges from +1 to −1 were calculated, in a supercell of 80 atoms whose images lie 11.4 Å apart. There, at one mean-value k-point, away from Γ, VASP relaxed eleven defect structures with PBEsol, and then, with r²SCAN, the best at each charge that the defect held. A relaxation stops, often at its first step in the second functional, once it is predicted to gain under 4 meV more in the first or 8 meV in the second, and that gain is counted. One that runs out of steps may have up to 50 meV left. The size correction (after Kumagai and Oba) uses a static permittivity of 18 to 21 by axis.", "Where Zr has a partly filled d or f shell, its levels are less sure, since r²SCAN misplaces such a shell.", "Each charge's spin was chosen at a k-point that splits degenerate levels, and in PBEsol unless another came close there, so a higher one may be the true one. Only the nearest neighbours are listed, so longer bonds may be left out. HSE06 often makes so wide a gap too narrow, by a few tenths of an eV or, in the widest, by over 2 eV, so levels may lie further from one edge or both than is given, and one just inside the true gap may be missed. The edges' error also passes into the formation energies of charged states, and of those with a shallow or localised carrier.", "The remaining notes are on the crystal's structure and ground state.", "The gap in r²SCAN is typically 20 to 30% too narrow, by our tests."], "caution": "Some of these results are doubtful; see the notes after them.", "structure": {"cell": {"a": 5.7, "b": 5.689, "c": 9.848, "beta": 125.3}, "sites": [["Sr", "4e", 0.254, 0.0167, 0.7503], ["Sc", "2a", 0, 0, 0], ["Sb", "2d", 0.5, 0, 0.5], ["O", "4e", 0.2001, 0.0074, 0.2568], ["O", "4e", 0.2641, 0.7212, 0.0296], ["O", "4e", 0.3098, 0.2333, 0.0297]], "relaxed_in": "r²SCAN", "starting_structure": "a calculated one from the Materials Project"}, "values": {"host_band_gap_eV": 5.71, "stable_charges": null, "transition_levels": [{"charges": "+1/0", "above_valence_band_eV": null, "below_conduction_band_eV": null}, {"charges": "0/-1", "above_valence_band_eV": null, "below_conduction_band_eV": null}], "formation_energy_with_fermi_level_at_valence_band_top_eV": {"+1": -3.26, "0": null, "-1": 6.4}, "formation_energy_with_fermi_level_in_mid_gap_eV": -0.41, "growth_for_these_energies": {"favours_the_defect": "most", "chemical_potentials_from_elements_at_0_K_eV": {"Zr": -6.4, "Sc": -6.46}, "in_equilibrium_with": ["solid Sr₂Sb₂O₇ from the Materials Project", "solid Sr₂Sb₂O₅ (structure by analogy)", "solid SrZrO₃ from the Materials Project"]}, "unpaired_electrons": {"+1": 0, "0": 1, "-1": 0}}, "ground_state": {"method": "r²SCAN", "program": "our DFT code", "energy_above_hull_meV_per_atom": 0, "magnetic_order": "none"}, "notes_on_the_results": {"notes": ["Aligned by the mean electrostatic potential, HSE06's valence-band top lies 0.79 eV below r²SCAN's, and its conduction-band bottom 0.44 eV above r²SCAN's, whose gap is 4.47 eV with the supercell's settings. These values leave out spin–orbit coupling, which hardly changes the ground state's gap. Unless it is said below, a deep level stays put while those edges move, so its depth changes by that edge's shift.", "At a charge of +1, it has 6 O at 2.08 Å, where Sc had 6 O at 2.09 Å. At a charge of −1, it has 6 O at 1.93 to 2.11 Å, where Sc had 6 O at 2.09 Å. At a charge of 0 the defect has the localised electron. 30% of its orbital is on one Sb, with 48% in all on six O nearby. The Sb's 6 bonds to O, of 1.97 to 2.00 Å, lengthen by between 0.08 and 0.15 Å.", "The following capture's numbers are only for information, and aren't settled, since the energy of one of its two charges isn't. At a charge of 0 the defect can capture a hole from the valence-band top, which frees 4.77 eV. The atoms then move, by 2.0 amu^½ Å in mass-weighted distance, and give 1.40 eV to phonons, so the emission peaks at 3.37 eV. Of that relaxation, 0.34 eV is the correction for the cell's size, mostly for the ions' polarisation beyond it. The motion and its forces are only those within the cell. By the forces that set off that motion, the phonons' mean energy is 81 meV, and so the Huang–Rhys factor is 17. That makes the band 0.79 eV wide at half its height in the cold, and 0.83 eV at 300 K. The two states' parabolas cross 2.0 eV up, which is the classical barrier to capture without light. Any error in HSE06's gap passes into these energies.", "At a charge of 0 the electron is loosely trapped. In our tests such ones came out up to 1.1 eV deeper than in HSE06, so that charge's energy and levels aren't settled.", "These numbers aren't settled, and are only for information. The charges that came out stable are +1, 0 and −1. With the Fermi level at the valence-band top, the formation energy came out at 1.51 eV at a charge of 0. A localised carrier's energy is from an orbital of the distorted cell without it, and moves with its band edge from r²SCAN to HSE06. Counted from the valence-band top, the runs put the level (+1/0) at 4.77 eV and the level (0/−1) at 4.89 eV.", "O₂ is taken as no richer than at 1000 K and 1 bar, and all else is at 0 K. With the Fermi level less than 3.26 eV above the valence-band top its energy is below zero, so it would form until it had pushed the Fermi level back."], "on_the_method": {"known_error": "Twenty donors' levels were 0.15 eV from measured ones on average, but the seven deeper than 0.1 eV were 0.4 off and the worst 1.4; formation energies were 0.5 eV off for Schottky and Frenkel pairs, nearly all in halides, and a like calculation of neutral oxygen vacancies was 0.8 eV off."}}, "run_times": {"this_property": ["Our DFT code, r²SCAN single point (20 atoms, 36 k-points): 11 s on 4 vCPUs (Intel Xeon 6975P-C).", "Our DFT code, HSE06 single point with band energies (20 atoms, 24 k-points, bands at 3 k-points): 95 s on 16 vCPUs (Intel Xeon).", "Our DFT code, r²SCAN single point with band energies (20 atoms, 80 k-points, bands at 4 k-points): 30 s on 4 vCPUs (Intel Xeon).", "Our DFT code, r²SCAN DFPT Γ-point phonons, permittivity and Born charges with their ground state (20 atoms, 36 k-points, further k-points of its own for the field's response): 43 s on 16 vCPUs (AMD EPYC).", "pydefect, finite-size charge corrections, 14 runs: 2 to 3 s each on 4 vCPUs, summing to 29 s.", "Its runs, timed or not, include those on the perfect crystal, and any on an element, but not those behind its hull of competing phases."]}}